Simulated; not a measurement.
{"formula": "Nb3WIr4", "space_group": "Pmmm", "property": "electric field gradients and quadrupole couplings", "method": {"name": "r²SCAN", "program": "dft", "known_error": "These runs use's own PAW data, which differ from the ground state's."}, "notes": ["The gradients are for atoms at rest. Vzz is the tensor's principal value of largest size. A coupling is the size of eQVzz/h, for the isotope's tabulated quadrupole moment Q (Stone, IAEA, INDC(NDS)-0833, 2021). A site's number counts its element's sites in the structure's order.", "Spin–orbit coupling is left out, which can move the gradients at and beside W and Ir. In our tests it moved some heavy elements' by next to nothing, and Bi's in Bi₂Se₃ by over half.", "We haven't compared a gradient at W with measurement, so the known error doesn't cover it."], "caution": "Some of these results are doubtful; see the notes after them.", "values": {"sites": {"Nb1": {"Vzz_1e21_V_per_m2": -1.29, "asymmetry": 0.91, "isotope": "93Nb", "quadrupole_coupling_size_MHz": 10.0, "highest_NQR_line_MHz": 1.55}, "Nb2": {"Vzz_1e21_V_per_m2": 0.38, "asymmetry": 0.65, "isotope": "93Nb", "quadrupole_coupling_size_MHz": 2.96, "highest_NQR_line_MHz": 0.476}, "W": {"Vzz_1e21_V_per_m2": -3.32, "asymmetry": 0.91}, "Ir1": {"Vzz_1e21_V_per_m2": 6.26, "asymmetry": 0.33, "Vzz_axis": "along a", "isotope": "191Ir", "quadrupole_coupling_size_MHz": 123, "highest_NQR_line_MHz": 62.9}, "Ir2": {"Vzz_1e21_V_per_m2": 0.92, "asymmetry": 0.38, "Vzz_axis": "along c", "isotope": "191Ir", "quadrupole_coupling_size_MHz": 18.2, "highest_NQR_line_MHz": 9.31}, "Ir3": {"Vzz_1e21_V_per_m2": 1.82, "asymmetry": 0.8, "Vzz_axis": "along a", "isotope": "191Ir", "quadrupole_coupling_size_MHz": 36.0, "highest_NQR_line_MHz": 19.8}}}, "structure": {"cell": {"a": 3.884, "b": 3.999, "c": 8.042}, "sites": [["Nb", "1a", 0, 0, 0], ["Nb", "2r", 0, 0.5, 0.2605], ["W", "1c", 0, 0, 0.5], ["Ir", "1f", 0.5, 0.5, 0], ["Ir", "1h", 0.5, 0.5, 0.5], ["Ir", "2s", 0.5, 0, 0.2542]], "relaxed_in": "r²SCAN", "starting_structure": "a calculated one from the Alexandria database"}, "ground_state": {"method": "r²SCAN", "program": "dft", "energy_above_hull_meV_per_atom": 23, "magnetic_order": "none"}, "notes_on_the_results": {"notes": ["At Ir2, a coarser mesh of k-points changes the gradient by 13%.", "By Löwdin's projections in the DFT code, Ir1's d orbitals hold 7.91 electrons, and dxy + dx²−y² − (dxz + dyz)/2 − dz² is 0.00, with z along the axis of Vzz; Ir2's d orbitals hold 7.88 electrons, and dxy + dx²−y² − (dxz + dyz)/2 − dz² is −0.03, with z along the axis of Vzz; Ir3's d orbitals hold 7.90 electrons, and dxy + dx²−y² − (dxz + dyz)/2 − dz² is +0.01, with z along the axis of Vzz. These counts move charge from anions to cations, so they compare only between sites with like neighbours, and to about 0.03 electron. A positive imbalance makes Vzz more positive, but uneven p orbitals, which aren't counted, often outweigh it.", "The gradient at Ir1, Ir2 and Ir3 is less sure than the known error says.", "At Nb1, Nb2 and W, a coarser mesh of k-points may change the gradient by up to a quarter, or by 0.04 × 10²¹ V/m² where it is small.", "Where the asymmetry is near 1, Vzz's sign and axis say little."]}, "run_times": {"this_property": ["r²SCAN single point with electric field gradients (8 atoms, 3,150 k-points): 2.7 min on 4 vCPUs (Intel Xeon).", "r²SCAN single point with electric field gradients on a coarser k-mesh as a check (8 atoms, 1,408 k-points): 92 s on 4 vCPUs (Intel Xeon).", "r²SCAN single point (8 atoms, 700 k-points): 32 s on 4 vCPUs (AMD EPYC).", "Together these used 19 vCPU-minutes."]}}